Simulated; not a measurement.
{"formula": "Pd8GaAs2", "space_group": "Immm", "property": "orbital make-up of the electronic states", "method": {"name": "r²SCAN, with Löwdin's projections of the states", "program": "our DFT code", "known_error": "In our tests on 61 crystals, our DFT code and VASP agreed within 0.05 eV on a centre and 1 point on a share nine times in ten, but another choice of orbitals often changes a share by 10 to 60% of itself, and typically moves a centre by 0.1 eV, or by 0.3 for an early metal's d and 0.7 for a metal's p."}, "notes": ["Our DFT code projects the states on free atoms' orbitals, made orthogonal by Löwdin's method, and our own script averages over energy, so counts and shares are approximate.", "A shell's centre is the mean energy of the middle 80% of its filled states, over all its element's atoms, and its marks are the means around their 10% and 90% points. Its count includes its share of the bonds, so a formally empty shell has one too.", "Energies are from the Fermi level, and states are counted down to −12 eV, or −17 for Ga 4s, Ga 4p, As 4s and As 4p. A shell may have gaps between its marks, so its centre is a mean and needn't be a level. Weight in a distant band can pull a mark far out, and the centre too.", "Densities of states are of both spins, and are converged to about 5%, except beside narrow peaks and in dips. Those at the Fermi level are averaged over about 0.1 eV, so beside a steep edge they take in its tail.", "The rest of the states lies in shells that aren't named, such as most elements' outer s, or in no orbital, as between the atoms. Most metals' empty p shells aren't projected on, so their neighbours' counts and shares take in part of that weight."], "structure": {"cell": {"a": 3.953, "b": 7.195, "c": 11.831}, "sites": [["Pd", "4g", 0, 0.3088, 0], ["Pd", "4i", 0, 0, 0.1329], ["Pd", "8l", 0, 0.2206, 0.3339], ["Ga", "2b", 0, 0.5, 0.5], ["As", "4j", 0.5, 0, 0.3204]], "relaxed_in": "r²SCAN", "starting_structure": "a calculated one from the Alexandria database"}, "values": {"filled_shells": {"Pd 4d": {"electrons_per_atom": 9.3, "centre_eV": -3.1, "lower_mark_eV": -5.2, "upper_mark_eV": -1.3}, "Ga 4s": {"electrons_per_atom": 1.2, "centre_eV": -7.08, "lower_mark_eV": -8.4, "upper_mark_eV": -1.5}, "Ga 4p": {"electrons_per_atom": 2.0, "centre_eV": -3.99, "lower_mark_eV": -6.1, "upper_mark_eV": -1.1}, "As 4s": {"electrons_per_atom": 1.6, "centre_eV": -12.11, "lower_mark_eV": -13.0, "upper_mark_eV": -4.3}, "As 4p": {"electrons_per_atom": 3.4, "centre_eV": -4.97, "lower_mark_eV": -6.6, "upper_mark_eV": -1.1}}, "states_at_the_fermi_level_per_eV_per_atom": 0.34, "mean_states_per_eV_per_atom_in_ranges_from_the_fermi_level": {"−1.5 to 0 eV": 0.67, "−0.3 to 0 eV": 0.34, "0 to 0.3 eV": 0.36, "0 to 1.5 eV": 0.38}, "shares_at_the_fermi_level_percent": {"Pd 4d": 54, "As 4p": 22, "Ga 4p": 7, "As 4s": 3, "Ga 4s": 2, "the rest": 12}, "states_at_the_fermi_level_per_eV_per_atom_of_its_element": {"Pd 4d": 0.25, "Ga 4s": 0.064, "Ga 4p": 0.24, "As 4s": 0.06, "As 4p": 0.41}}, "ground_state": {"method": "r²SCAN", "program": "our DFT code", "energy_above_hull_meV_per_atom": 52, "magnetic_order": "none"}, "notes_on_the_results": {"notes": ["Within 1.5 eV of the Fermi level the density of states, per eV and atom and averaged over about 0.1 eV, is highest (1.41) at the lower end of that range. Within 1.5 eV of the Fermi level it is lowest (0.29) at the upper end of that range."]}, "run_times": {"this_property": ["Our DFT code, r²SCAN single point with density of states (11 atoms, 10×10×10 k-mesh, 18×18×18 k-mesh for the density of states): 98 s on 16 vCPUs (Intel Xeon)."]}}